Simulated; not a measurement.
{"formula": "Ag2SnTeSe2", "space_group": "Cmc2_1", "property": "point defect", "of": {"defect": "Se vacancy"}, "method": {"name": "DD-RSH-CAM supercell at one k-point, with the atoms held where r²SCAN+rVV10 left them after a search in PBEsol, and corrected for its size", "program": "VASP 6.6.1, with our DFT code for the band gap and the permittivities, and pydefect 0.10.1 for the correction", "known_error": "Seven anion vacancies' levels were 0.2 eV from measured ones on average."}, "notes": ["Those differ slightly, which adds to the error of any difference between the runs, and can by itself fail a check.", "The remaining notes are on the crystal's structure and ground state.", "The ground state's two gaps alone don't show whether spin–orbit coupling has inverted the bands.", "r²SCAN+rVV10 puts Cu's and Ag's filled d levels too high, so such a compound's gap is typically 0.6 to 1.1 eV too narrow, and can close."], "caution": "Some of these results are doubtful; see the notes after them.", "structure": {"cell": {"a": 12.781, "b": 7.557, "c": 7.246}, "sites": [["Ag", "8b", 0.1724, 0.1549, 0], ["Sn", "4a", 0, 0.3161, 0.4534], ["Te", "4a", 0, 0.3271, 0.8446], ["Se", "8b", 0.1682, 0.1672, 0.3611]], "relaxed_in": "r²SCAN+rVV10", "starting_structure": "a calculated one from the Alexandria database"}, "values": {"host_band_gap_eV": 0.98, "stable_charges": [0], "further_charges_may_be_stable": true, "transition_levels": []}, "ground_state": {"method": "r²SCAN+rVV10", "program": "our DFT code", "energy_above_hull_meV_per_atom": 61, "magnetic_order": "none"}, "notes_on_the_results": {"notes": ["Charges from +2 to 0 were calculated, in a supercell of 48 atoms whose images lie 10.5 Å apart. There, at one mean-value k-point, away from Γ, VASP relaxed six defect structures with PBEsol, and then, with r²SCAN+rVV10, the best at each charge that the defect held. A relaxation stops, often at its first step in the second functional, once it is predicted to gain under 4 meV more in the first or 8 meV in the second, and that gain is counted. One that runs out of steps may have up to 50 meV left. The size correction (after Kumagai and Oba) uses a static permittivity of 10.7 to 12.9 by axis, from our DFT code's perturbation theory with r²SCAN. That functional gives this crystal a direct gap of only 0.27 eV, so the permittivity is a rough one, from a coarse k-mesh that avoids the points of high symmetry.", "VASP then ran DD-RSH-CAM on one of the defect's structures and on the perfect cell, with the atoms held. Those are the states that were stable in r²SCAN or might become so, and the hybrid hasn't tested any other charge. The valence-band top is the perfect cell's highest level, moved by r²SCAN's step from its k-point to the true top, and the gap of 1.0 eV is DD-RSH-CAM's by our DFT code. These values leave out spin–orbit coupling, which narrows the ground state's gap by 0.09 eV. DD-RSH-CAM's share of exact exchange falls from 100% at short range to 9% at long range, which is the inverse of the crystal's electronic permittivity, and is half way between at 0.4 Å.", "The defect is neutral at every Fermi level, with no level found in the gap. No positive state was found to be stable in the gap. No negative state was found to be stable in the gap.", "Counting from the valence-band top, the study from r²SCAN+rVV10's energies, in HSE06's gap of 0.7 eV, has no level in the gap.", "At a charge of 0, its nearest Sn (at first 2.52 Å away) moves about 0.6 Å inwards, and its 3 nearest Ag (at first 2.63 Å away) move about 0.75 Å outwards.", "No run was made at a negative charge, since the search stops where PBEsol shows no level of the defect's own for more electrons, so such a state isn't ruled out."]}, "run_times": {"this_property": ["Our DFT code, r²SCAN DFPT permittivity and Born charges with their ground state (12 atoms, 5×5×5 k-mesh, further k-points of its own for the field's response): 10 min on 4 vCPUs (Intel Xeon 6975P-C).", "Our DFT code, RPA@r²SCAN dielectric matrix at one q-point with its ground state (12 atoms, 2 k-points, 1,460 empty bands, 150 eV screening cutoff): 41 s on 16 vCPUs (AMD EPYC).", "Our DFT code, DD-RSH-CAM single point, 2 runs (12 atoms, 60 k-points): 4.2 to 5.5 min each on 16 vCPUs (AMD EPYC).", "Our DFT code, DD-RSH-CAM's screened stand-in single point with band energies, 2 runs (12 atoms, 60 k-points): 5.1 min (bands at 2 k-points) and 6.3 min (bands at 5 k-points) on 16 vCPUs (AMD EPYC).", "Our DFT code, r²SCAN single point, 2 runs (12 atoms): 8 s (36 k-points) and 26 s (5×5×5 k-mesh) on 4 vCPUs.", "Our DFT code, r²SCAN single point with band energies, 3 runs (12 atoms, 72 k-points): from 17 s (bands at 4 k-points) to 1.8 min (bands at 76 k-points) on 4 vCPUs (Intel Xeon), summing to 2.4 min.", "Our DFT code, HSE06 single point with band energies, 2 runs (12 atoms, 60 k-points): 3.6 min (bands at 2 k-points) and 4.6 min (bands at 5 k-points) on 16 vCPUs (AMD EPYC).", "Our DFT code, HSE06 single point (12 atoms, 60 k-points): 3.1 min on 16 vCPUs (AMD EPYC).", "Our DFT code, r²SCAN single point with band energies (12 atoms, 64 k-points, bands at 4 k-points): 22 s on 4 vCPUs (AMD EPYC).", "Our DFT code, r²SCAN DFPT permittivity and Born charges with their ground state (12 atoms, 3×3×3 k-mesh): 4.0 min on 16 vCPUs (AMD EPYC).", "Our DFT code, r²SCAN DFPT Γ-point phonons with their ground state (12 atoms, 3×3×3 k-mesh): 17 min on 16 vCPUs (AMD EPYC).", "pydefect, finite-size charge corrections, 3 runs: 2 to 3 s each on 4 vCPUs (AMD EPYC), summing to 8 s.", "Its runs, timed or not, include those on the perfect crystal, and the semilocal search for the defect's structures."]}}